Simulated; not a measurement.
{"formula": "In3GaTe4", "space_group": "I-42m", "property": "band gap", "method": {"name": "HSE06, without phonons or spin–orbit coupling, but for the values that name the coupling", "program": "dft"}, "notes": ["HSE06's band edges were sought on its k-mesh, at points where the ground state's bands lie at or near their edges, and where its own levels pointed to a narrower gap. So a place that symmetry doesn't fix is usually taken from those bands, and is only rough.", "The change that spin–orbit coupling makes to the gap is from HSE06 made self-consistent with it.", "Coordinates of k are in the reciprocal axes of the conventional cell."], "caution": "Some of these results are doubtful; see the notes after them.", "structure": {"cell": {"a": 8.437, "c": 6.965}, "sites": [["In", "2a", 0, 0, 0], ["In", "4c", 0, 0.5, 0], ["Ga", "2b", 0, 0, 0.5], ["Te", "8i", 0.1767, 0.1767, 0.2673]], "relaxed_in": "r²SCAN+rVV10", "starting_structure": "a calculated one from the Materials Project"}, "values": {"band_gap_eV": 0.13, "gap_type": "direct", "valence_top_at": "near k = (1, 0, 0.12)", "conduction_bottom_at": "near k = (1, 0, 0.12)", "least_direct_gap_eV": 0.13, "band_gap_with_spin_orbit_eV": 0.13, "least_direct_gap_with_spin_orbit_eV": 0.13}, "ground_state": {"method": "r²SCAN+rVV10", "program": "dft", "energy_above_hull_meV_per_atom": 76, "band_gap_eV": 0.0, "band_gap_with_spin_orbit_eV": 0.0, "magnetic_order": "none"}, "notes_on_the_results": {"notes": ["The valence bands are as high at the zone-boundary point k = (1, 0, 0), to within 0.01 eV.", "In so narrow a gap the coupling may have inverted the bands, which this calculation doesn't check.", "The remaining notes are on the crystal's structure and ground state.", "The ground state's bands, in r²SCAN+rVV10, touch or overlap only slightly, and that functional can close a real gap."], "on_the_method": {"known_error": "In our tests on 27 semiconductors to which it gave under 1 eV, HSE06 missed the measured gap by 0.2 eV on average."}}, "run_times": {"this_property": ["HSE06 single point with band energies, 6 runs (8 atoms): from 50 s (63 k-points, bands at 6 k-points) to 58 s (4×4×4 k-mesh, bands at 9 k-points) on 16 vCPUs (AMD EPYC), summing to 5.3 min.", "HSE06+SOC single point with band energies, 3 runs (8 atoms, 63 k-points): from 4.8 min (bands at 6 k-points) to 5.3 min (bands at 4 k-points) on 32 vCPUs (AMD EPYC), summing to 15 min.", "Together these used 9.5 vCPU-hours."]}}